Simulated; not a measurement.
{"formula": "TiPtGa", "space_group": "P6_3/mmc", "property": "Bader charges", "method": {"name": "r²SCAN, with Bader's analysis of the density", "program": "our DFT code", "known_error": "In our tests on over 100 crystals, our DFT code's and VASP's mean charges of an element differed by 0.01 e in the median, and by about 0.3 e at most, in perchlorates, where our DFT code's match a calculation with all the electrons."}, "notes": ["A Bader charge is not an oxidation state: in a salt it's usually smaller, and in an alloy it also counts how the atoms share the space.", "Our own script averages the atoms' charges, and gives any maximum of the density on a bond between two like atoms of a non-metal or metalloid to those atoms.", "Electrons between the atoms, as in an electride, count as an atom's unless the density has a maximum there.", "The values leave out spin–orbit coupling.", "The remaining notes are on the crystal's structure and ground state.", "A real form can lie above another if it is made at high pressure or temperature. DFT can also misrank two forms, as r²SCAN puts rutile above anatase, and hcp Co above bcc."], "caution": "The crystal's structure or ground state is in some doubt; see the notes after the results.", "values": {"mean_charges_e": {"Ti": 1.39, "Pt": -1.64, "Ga": 0.25}, "mean_basin_volumes_Å3": {"Ti": 10.3, "Pt": 22.5, "Ga": 13.1}}, "structure": {"cell": {"a": 4.365, "c": 5.558}, "sites": [["Ti", "2a", 0, 0, 0], ["Pt", "2c", "1/3", "2/3", 0.25], ["Ga", "2d", "1/3", "2/3", 0.75]], "relaxed_in": "r²SCAN", "starting_structure": "a calculated one from the Materials Project"}, "ground_state": {"method": "r²SCAN", "program": "our DFT code", "energy_above_hull_meV_per_atom": 17, "magnetic_order": "antiferromagnetic"}, "notes_on_the_results": {"notes": ["The remaining notes are on the crystal's structure and ground state.", "The crystal lies 17 meV per atom above another structure of this formula, one built by analogy with a form of HfPtGa, in space group P-62c.", "DFT often gives a metal weak moments that the real one lacks, so this one's may not be real.", "In its magnetic order, a distortion shifts atoms by up to 0.02 Å, which is averaged out in the structure that is given."]}, "run_times": {"this_property": ["Our DFT code, r²SCAN single point with Bader charges (12 atoms, 864 k-points, spin-polarised): 35 s on 16 vCPUs (AMD EPYC)."]}}